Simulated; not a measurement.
{"formula": "CaMgS2", "space_group": "Cmcm", "property": "band gap", "method": {"name": "HSE06, without phonons or spin–orbit coupling, but for the values that name the coupling", "program": "dft", "known_error": "In our tests on 150 semiconductors to which it gave 1 to 4 eV, HSE06 missed the measured gap by 0.3 eV on average, and was up to about 1 eV too narrow in ionic ones."}, "notes": ["HSE06's band edges were sought on its k-mesh, at points where the ground state's bands lie at or near their edges, and where its own levels pointed to a narrower gap. So a place that symmetry doesn't fix is usually taken from those bands, and is only rough.", "Coordinates of k are in the reciprocal axes of the conventional cell."], "caution": "The crystal's structure or ground state is in some doubt; see the notes after the results.", "structure": {"cell": {"a": 4.065, "b": 15.87, "c": 5.525}, "sites": [["Ca", "4c", 0, 0.1842, 0.25], ["Mg", "4c", 0, 0.42, 0.25], ["S", "4c", 0, 0.572, 0.25], ["S", "4c", 0, 0.8201, 0.25]], "relaxed_in": "r²SCAN", "starting_structure": "a calculated one from the Alexandria database"}, "values": {"band_gap_eV": 4.0, "gap_type": "indirect", "valence_top_at": "Γ", "conduction_bottom_at": "near k = (0.44, 0, 0)", "least_direct_gap_eV": 4.07, "least_direct_gap_at": "Γ", "band_gap_with_spin_orbit_eV": 4.0}, "ground_state": {"method": "r²SCAN", "program": "dft", "energy_above_hull_meV_per_atom": 96, "band_gap_eV": 3.38, "magnetic_order": "none"}, "notes_on_the_results": {"notes": ["Spin–orbit coupling doesn't change the gap in r²SCAN on this structure, and so is taken not to change HSE06's.", "The remaining notes are on the crystal's structure and ground state.", "Another structure of this formula, one from the Materials Project in space group R-3m, lies 67 meV per atom below the crystal."]}, "run_times": {"this_property": ["HSE06 single point with band energies (8 atoms, 36 k-points, bands at 6 k-points): 8 s on 16 vCPUs (Intel Xeon).", "r²SCAN+SOC single point with band energies (8 atoms, 48 k-points, with a search for the band edges over many further k-points): 8 s on 16 vCPUs (AMD EPYC).", "Together these used 4.3 vCPU-minutes.", "Of these, the runs added for a study of the band edges with spin–orbit coupling (methods run: r²SCAN+SOC) used 2.1 vCPU-minutes.", "A calculation may also rest on runs that weren't added for it."]}}